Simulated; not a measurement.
{"formula": "NaCrSe2", "space_group": "R-3m", "property": "orbital make-up of the electronic states", "method": {"name": "r²SCAN, with Löwdin's projections of the states", "program": "our DFT code", "known_error": "In our tests on 61 crystals, our DFT code and VASP agreed within 0.05 eV on a centre and 1 point on a share nine times in ten, but another choice of orbitals often changes a share by 10 to 60% of itself, and typically moves a centre by 0.1 eV, or by 0.3 for an early metal's d and 0.7 for a metal's p."}, "notes": ["Our DFT code projects the states on free atoms' orbitals, made orthogonal by Löwdin's method, and our own script averages over energy, so counts and shares are approximate.", "A shell's centre is the mean energy of the middle 80% of its filled states, over all its element's atoms, and its marks are the means around their 10% and 90% points. Its count includes its share of the bonds, so a formally empty shell has one too.", "Energies are from the valence-band top, and states are counted down to −17 eV. A shell may have gaps between its marks, so its centre is a mean and needn't be a level. Weight in a distant band can pull a mark far out, and the centre too.", "The shares of the highest filled and the lowest empty state are means over any states that are degenerate with them. Those within 0.3 eV can differ, since a flatter band nearby can outweigh that state.", "The rest of the states lies in shells that aren't named, such as most elements' outer s, or in no orbital, as between the atoms. Most metals' empty p shells aren't projected on, so their neighbours' counts and shares take in part of that weight.", "These states are calculated without spin–orbit coupling, which would split Se 4p.", "The remaining notes are on the crystal's structure and ground state.", "r²SCAN can choose the wrong magnetic order, or give one to a crystal that really has none."], "caution": "The crystal's structure or ground state is in some doubt; see the notes after the results.", "structure": {"cell": {"a": 3.762, "c": 20.287}, "sites": [["Na", "3a", 0, 0, 0], ["Cr", "3b", 0, 0, 0.5], ["Se", "6c", 0, 0, 0.2342]], "relaxed_in": "r²SCAN", "starting_structure": "a measured one from the Crystallography Open Database"}, "values": {"filled_shells": {"Cr 3d": {"electrons_per_atom": 4.7, "centre_eV": -2.07, "lower_mark_eV": -4.4, "upper_mark_eV": -0.9}, "Se 4p": {"electrons_per_atom": 4.8, "centre_eV": -2.59, "lower_mark_eV": -4.3, "upper_mark_eV": -0.9}}, "shares_within_0.3_eV_of_the_valence_band_top_percent": {"Se 4p": 86, "Cr 3d": 12, "the rest": 2}, "shares_within_0.3_eV_of_the_conduction_band_bottom_percent": {"Cr 3d": 55, "Se 4p": 28, "the rest": 17}, "shares_of_the_highest_filled_state_percent": {"Se 4p": 99, "the rest": 1}, "shares_of_the_lowest_empty_state_percent": {"Cr 3d": 61, "Se 4p": 17, "the rest": 22}, "other_spins_edge_below_the_valence_band_top_eV": 0.1, "other_spins_edge_above_the_conduction_band_bottom_eV": 0.77, "top_and_bottom_have_opposite_spins": false}, "ground_state": {"method": "r²SCAN", "program": "our DFT code", "energy_above_hull_meV_per_atom": 0, "magnetic_order": "ferromagnetic", "kind_of_order_is_decided_in_this_method": false}, "notes_on_the_results": {"notes": ["The remaining notes are on the crystal's structure and ground state.", "The magnetic order is undecided, since the lowest states are too close to rank with confidence.", "The gap depends on the order: in r²SCAN and on the same k-points, another state, with opposed spins and no net moment, has a gap that is 0.25 eV wider.", "Without a U, the gap in r²SCAN of a compound with moments on an open d shell can be several times too narrow."]}, "run_times": {"this_property": ["Our DFT code, r²SCAN single point with density of states (4 atoms, 8×8×8 k-mesh, 17×17×17 k-mesh for the density of states, spin-polarised): 18 s on 16 vCPUs (AMD EPYC)."]}}